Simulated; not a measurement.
{"formula": "OsO2F3", "space_group": "Pc", "property": "relaxed structure and formation energy", "method": {"name": "r²SCAN+rVV10", "program": "dft", "known_error": "On crystals of molecules or chains in our tests, it missed measured formation enthalpies by 0.07 eV per atom and volumes by 3% on average; but in 131 F-rich crystals, r²SCAN+rVV10, mostly without a U, made every volume smaller than the measured one, by 6% on average. Its competing phases and elements may have used any of our builds. Put on one zero, their energies agreed within 0.13 meV per atom in nine of ten, but about one magnetic run in fifty ended in another state."}, "notes": ["A learned potential took the relaxation's first steps, and DFT finished it. No distortion of lower symmetry was looked for, except any that an order of spins or orbitals brings, so the crystal may be unstable against one.", "The values with spin–orbit coupling rest on a further run, with no atom moved. All the others leave it out.", "The hull is built from a list of measured and predicted phases of these elements, in the same method. Most of those were relaxed by a learned potential and then loosely by DFT, which in a few left the potential's cell as it was.", "In our tests the cohesive energies of 22 transition metals missed by 0.4 eV per atom on average, and a compound carries its elements' errors in proportion.", "A label such as Os1 counts that element's sites, in the structure's order.", "The formation energy is relative to hcp Os, O₂ molecules and F₂ molecules."], "caution": "Some of these results are doubtful; see the notes after them.", "values": {"formation_energy_eV_per_atom": -1.549, "energy_above_hull_meV_per_atom": 22, "cohesive_energy_eV_per_atom": 4.37, "band_gap_eV": 0.97, "gap_is_direct": true, "least_direct_gap_eV": 0.97, "density_g_per_cm3": 6.03, "volume_Å3_per_atom": 12.82, "magnetic_order": "none", "formation_energy_with_spin_orbit_eV_per_atom": -1.553, "band_gap_with_spin_orbit_eV": 0.95, "least_direct_gap_with_spin_orbit_eV": 0.95, "dimensions_of_bonding": 1, "is_polar": true, "nearest_neighbours_Å": {"Os–O": 1.65, "Os–F": 1.86}, "neighbours": {"Os1": "1 O at 1.65 Å and 5 F (1 at 1.86, 2 at 1.87 and 2 at 2.02 Å) [OsOF₅ octahedron, uneven bonds, angles 81 to 101°]", "Os2": "3 O (2 at 1.68 and 1 at 1.69 Å) and 3 F (1 at 1.88, 1 at 2.17 and 1 at 2.19 Å) [OsO₃F₃ octahedron, uneven bonds, angles 75 to 104°]", "O1, O2, O3 and O4": "1 Os at 1.65 to 1.69 Å", "F1, F4, F5 and F6": "1 Os at 1.86 to 1.88 Å", "F2 and F3": "2 Os at 2.02 to 2.19 Å (133 to 143° apart)"}, "shortest_distances_of_other_pairs_Å": {"Os–Os": 3.85}, "lowest_mixture_of_other_formulas": [{"formula": "OsOF4", "space_group": "C2/m", "share_of_atoms": 0.5, "formation_energy_eV_per_atom": -1.784, "structure_is_by_analogy": true}, {"formula": "OsO3F2", "space_group": "P2_1/c", "share_of_atoms": 0.5, "formation_energy_eV_per_atom": -1.357, "structure_is_from": "the Materials Project"}], "energy_above_that_mixture_meV_per_atom": 22}, "measured": ["Measured at 133 K: a = 5.406 Å, b = 5.013 Å, c = 12.137 Å and β = 99.90° (Shorafa and Seppelt, Inorganic Chemistry, 2006; COD 4332767). The relaxed volume is 5.0% smaller. In the measured cell, the relaxed fractional coordinates put every atom within 0.11 Å of its measured place. One Os atom's nearest F in the measured crystal lies at 1.83 Å, and in the relaxed one those two lie 1.88 Å apart. Either the calculation or the measurement may be at fault, since published coordinates are often much less sure than the cell.", "Measured: volume 13.50 Å³/atom (133 K, diffraction)."], "structure": {"cell": {"a": 5.317, "b": 4.922, "c": 11.917, "beta": 99.42}, "sites": [["Os", "2a", 0, 0.0072, 0], ["Os", "2a", 0.3797, 0.4727, 0.7201], ["O", "2a", 0.4343, 0.3591, 0.3444], ["O", "2a", 0.516, 0.1682, 0.7511], ["O", "2a", 0.5797, 0.3777, 0.1429], ["O", "2a", 0.7659, 0.1248, 0.5572], ["F", "2a", 0.0482, 0.3608, 0.733], ["F", "2a", 0.1318, 0.1994, 0.1479], ["F", "2a", 0.2199, 0.3177, 0.5517], ["F", "2a", 0.3094, 0.1308, 0.9648], ["F", "2a", 0.8462, 0.3283, 0.9403], ["F", "2a", 0.9332, 0.1431, 0.3546]], "relaxed_in": "r²SCAN+rVV10", "before_relaxation": {"source": "a measured one from the Crystallography Open Database", "space_group": "Pc", "cell": {"a": 5.406, "b": 5.013, "c": 12.137, "beta": 99.9}, "sites": [["Os", "2a", 0, 0.0186, 0], ["Os", "2a", 0.3602, 0.4684, 0.7188], ["O", "2a", 0.4252, 0.3613, 0.3426], ["O", "2a", 0.5022, 0.1703, 0.7586], ["O", "2a", 0.5662, 0.3876, 0.1449], ["O", "2a", 0.7652, 0.1118, 0.5613], ["F", "2a", 0.0443, 0.3628, 0.7362], ["F", "2a", 0.1288, 0.2064, 0.1483], ["F", "2a", 0.2162, 0.2985, 0.5589], ["F", "2a", 0.3047, 0.1377, 0.968], ["F", "2a", 0.8426, 0.3274, 0.9474], ["F", "2a", 0.9302, 0.145, 0.3644]]}}, "notes_on_the_results": {"notes": ["Its volume ends 5% smaller than in the measured structure from which it began. The calculation leaves out thermal and zero-point expansion.", "Through its 1 O and 5 F, Os1 shares corners with 2 Os (Os–F–Os 133 to 143°). Through its 3 O and 3 F, Os2 shares corners with 2 Os (Os–F–Os 133 to 143°).", "The strongest bonds, judged by their lengths, form chains, and the shortest contact between those is O–F at 2.74 Å.", "Another structure of this formula, one from the Materials Project in space group P2_1/c, lies 1 meV per atom above the crystal, which counts as a tie, and has nearly the same volume.", "No moments survive from a start with parallel spins.", "The band gap is direct, at the zone-boundary point k = (0.5, 0, 0). Here k is in the reciprocal axes of the conventional cell.", "At its size, the gap in r²SCAN+rVV10 is typically 20 to 40% too narrow, by our tests, and can be under half the real one."]}, "run_times": {"relaxation_and_ground_state": ["The learned potential PET-MAD, first guess at the structure, which DFT may not use (24 atoms): 17 s on 4 vCPUs (AMD EPYC).", "r²SCAN+rVV10 single point, 2 runs (24 atoms): 15 s (144 k-points) and 16 s (32 k-points, spin-polarised) on 16 vCPUs (AMD EPYC).", "r²SCAN+rVV10 single point (24 atoms, 40 k-points): 19 s on 4 vCPUs (AMD EPYC).", "r²SCAN+rVV10 relaxation, 2 runs (24 atoms): 16 s (120 k-points, 2 steps) and 24 s (60 k-points, 9 steps) on 16 vCPUs (AMD EPYC).", "r²SCAN+rVV10 single point with band energies, 2 runs (24 atoms, 80 k-points): 12 s (bands at 25 k-points) and 29 s (bands at 134 k-points) on 16 vCPUs (AMD EPYC).", "r²SCAN+rVV10+SOC single point with band energies (24 atoms, 40 k-points, bands at 15 k-points): 25 s on 16 vCPUs (AMD EPYC).", "Together these used 39 vCPU-minutes."]}}